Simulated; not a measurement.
{"formula": "La2SiO5", "space_group": "C2/c", "property": "point defect", "of": {"defect": "Cl on O's site", "site": ["O", "4e", 0, 0.248, 0.25]}, "method": {"name": "DD-RSH-CAM supercell at one k-point, with the atoms held where r²SCAN left them after a search in PBEsol, and corrected for its size", "program": "VASP 6.6.1, with our DFT code for the band gap and the permittivities, and pydefect 0.10.1 for the correction", "known_error": "Seventeen donors' levels were 0.19 eV from measured ones on average, but the six deeper than 0.1 eV were 0.4 off and the worst 1.7."}, "notes": ["Only the nearest neighbours are listed, so longer bonds may be left out.", "In our tests on nine oxides of Zn, Cd or main-group metals, DD-RSH-CAM's gap was always wider than the measured one, by 0.7 eV on average. So this gap may be too wide, and levels may lie nearer one edge or both than is given.", "The remaining notes are on the crystal's structure and ground state.", "The gap in r²SCAN is typically 20 to 30% too narrow, by our tests."], "caution": "Some of these results are doubtful; see the notes after them.", "values": {"host_band_gap_eV": 7.29, "stable_charges": null, "transition_levels": [{"charges": "+1/0", "above_valence_band_eV": null, "below_conduction_band_eV": null}]}, "structure": {"cell": {"a": 11.433, "b": 11.853, "c": 11.655, "beta": 98.8}, "sites": [["La", "8f", 0.0253, 0.1383, 0.4294], ["La", "8f", 0.1411, 0.3571, 0.9302], ["La", "8f", 0.1915, 0.3327, 0.2575], ["Si", "4e", 0, 0.8725, 0.25], ["Si", "8f", 0.1683, 0.4023, 0.5595], ["O", "4e", 0, 0.248, 0.25], ["O", "8f", 0.0217, 0.0514, 0.637], ["O", "8f", 0.0595, 0.3123, 0.5389], ["O", "8f", 0.1155, 0.2077, 0.7898], ["O", "8f", 0.1293, 0.4818, 0.1197], ["O", "8f", 0.1659, 0.22, 0.0767], ["O", "8f", 0.2047, 0.4439, 0.4344], ["O", "8f", 0.2159, 0.1567, 0.3661]], "relaxed_in": "r²SCAN", "starting_structure": "a calculated one from the Materials Project"}, "ground_state": {"method": "r²SCAN", "program": "our DFT code", "energy_above_hull_meV_per_atom": 76, "magnetic_order": "none"}, "notes_on_the_results": {"notes": ["Charges from +1 to −1 were calculated, in a supercell of 96 atoms whose images lie 11.4 Å apart. There, at one mean-value k-point, away from Γ, VASP relaxed twelve defect structures with PBEsol, and then, with r²SCAN, the best at each charge that the defect held. A relaxation stops, often at its first step in the second functional, once it is predicted to gain under 4 meV more in the first or 8 meV in the second, and that gain is counted. One that runs out of steps may have up to 50 meV left. The size correction (after Kumagai and Oba) uses a static permittivity of 11.6 to 15.0 by axis. Of three sites it is on the one that is lowest at a charge of +1, by 0.94 and 1.23 eV in PBEsol. Its other charges were started only there, and on another site its levels may differ. Of the eight sites that O has, only three were calculated.", "VASP then ran DD-RSH-CAM on three of the defect's structures and on the perfect cell, with the atoms held. Those are the states that were stable in r²SCAN or might become so, and the hybrid hasn't tested any other charge. The valence-band top is the perfect cell's highest level, moved by r²SCAN's step from its k-point to the true top, and the gap of 7.3 eV is DD-RSH-CAM's by our DFT code. DD-RSH-CAM's share of exact exchange falls from 100% at short range to 30% at long range, which is the inverse of the crystal's electronic permittivity, and is half way between at 0.4 Å.", "The study in r²SCAN has these doubts. At a charge of 0 the electron settles on La, whose empty 4f levels r²SCAN puts too low, so that charge's energy and levels aren't settled. The hybrid ran only on its structures, so a level beside a charge of 0 isn't settled here either.", "As the Fermi level rises through the gap, the defect's charge seems to go from +1 to 0. (+1/0) isn't settled, and came out 6.30 eV above the valence-band top and 0.99 eV below the conduction-band bottom. No negative state was found to be stable in the gap (but no starting structure put a second electron into the first one's distortion).", "Counting from the valence-band top, the study from r²SCAN's energies, in HSE06's gap of 5.6 eV, has (+1/0) at 4.84 eV. That puts (+1/0) 0.73 eV below HSE06's conduction-band bottom. That study's energy at a charge of 0 isn't plain r²SCAN's, whose self-interaction tends to spread a carrier. The trapped electron's energy is taken from its orbital, as calculated in the same structure without that carrier. Not all of that study's levels are settled.", "At a charge of +1, it has 4 La at 2.72 to 2.93 Å and 6 O at 2.97 to 3.23 Å, where O had 4 La at 2.40 to 2.44 Å and 4 O at 2.84 to 2.99 Å, and lies 0.6 Å off the site. At a charge of 0, with one unpaired electron and 56% of the atoms' spin on two La, it has 4 La at 2.72 to 2.95 Å and 6 O at 2.98 to 3.24 Å, where O had 4 La at 2.40 to 2.44 Å and 4 O at 2.84 to 2.99 Å, and lies 0.6 Å off the site.", "With self-interaction taken out, the study in r²SCAN traps an electron 0.73 eV from the conduction-band bottom, at a charge of 0. Methods can differ by half an eV or more on such a carrier, even on one structure.", "Much of the conduction-band bottom lies on La, whose 4f levels r²SCAN misplaces, so the defect's levels are less sure than usual. At a charge of −1 the extra electrons spread widely from each of the search's usual starting structures that settled in PBEsol, whose conduction band lies too low. A DX centre isn't ruled out.", "The remaining notes are on the crystal's structure and ground state.", "The crystal lies 76 meV per atom above another structure of this formula, one from the Materials Project in space group P2_1/c."]}, "run_times": {"this_property": ["Our DFT code, r²SCAN DFPT permittivity and Born charges with their ground state (48 atoms, 16 k-points, further k-points of its own for the field's response): 40 s on 16 vCPUs (AMD EPYC).", "Our DFT code, RPA@r²SCAN dielectric matrix at one q-point with its ground state (48 atoms, 1 k-point, 3,255 empty bands, 100 eV screening cutoff): 3.7 min on 16 vCPUs (AMD EPYC).", "Our DFT code, DD-RSH-CAM single point (48 atoms, 8 k-points): 4.8 min on 32 vCPUs (AMD EPYC).", "Our DFT code, r²SCAN single point (48 atoms, 16 k-points): 11 s on 16 vCPUs (AMD EPYC).", "Our DFT code, HSE06 single point (48 atoms, 8 k-points): 3.7 min on 32 vCPUs (AMD EPYC).", "Our DFT code, r²SCAN single point with band energies (48 atoms, 30 k-points, bands at 4 k-points): 18 s on 16 vCPUs (AMD EPYC).", "Our DFT code, r²SCAN DFPT Γ-point phonons, permittivity and Born charges with their ground state (48 atoms, 16 k-points, further k-points of its own for the field's response): 2.8 min on 16 vCPUs (AMD EPYC).", "pydefect, finite-size charge corrections, 18 runs: 2 to 4 s each on 4 vCPUs (AMD EPYC), summing to 46 s.", "Its runs, timed or not, include those on the perfect crystal, and the semilocal search for the defect's structures."]}}